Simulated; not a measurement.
{"series": "Reduction of Fe(III) with only water's ligands, at a net charge of q, to Fe(II), with no proton", "what_changes": "the net charge q, by protons", "about": "These values are gathered from the members' own records, and the series may have further members that aren't given here. A pair of members is compared in the methods that have both. The methods disagree on it if two put it in opposite orders, each by more than any stated margin, and it's otherwise too close to tell if one is within that margin. Signs are counted likewise. A percentage is null where the mean size is within the margin. Agreement between methods doesn't show that they're right.", "quantities": [{"quantity": "standard potential against the hydrogen electrode, in V, with 12 outer waters", "methods_and_checks": ["Single points in def2-TZVPD and SMD water, with any CCSD(T) in a local approximation (DLPNO) and near its basis limit, on B3LYP-D4's structures and vibrations of the lowest forms that a learned potential proposed, at 25 °C. Any CCSD(T) has ωB97M-V's outer waters. All methods share their arrangements, which scatter by about 6 kJ/mol a solute, so small differences between members may be chance. Against 76 potentials that were measured, or follow from measured constants, ωB97M-V's values with 12 outer waters were 0.20 V off on average (34% of their mean size), with a mean error of +0.12. The other methods' average misses were: PBE0-D3(BJ) 0.19, r²SCAN-D4 0.31, CCSD(T) 0.08 (on 12). Between like-charged cases that differ only in the ion or the ligand, the 104 changes were off by 35% of their measured mean size, and 96% of the 83 of 0.2 V or more had the right sign. Within one oxidation state, the 46 changes were off by 14% of their measured mean size, and 100% of the 35 of 0.2 V or more had the right sign. The check of ωB97M-V, whose marks were 0.3 V, 50% and 85%, was passed."], "members": [{"member": "q = +3", "note": "[Fe(H₂O)₆]³⁺ + e⁻ ⇌ [Fe(H₂O)₆]²⁺.", "ωB97M-V": 1.03, "PBE0-D3(BJ)": 0.91, "r²SCAN-D4": 0.36}, {"member": "q = +2", "note": "[Fe(OH)(H₂O)₅]²⁺ + e⁻ ⇌ [Fe(OH)(H₂O)₅]⁺.", "ωB97M-V": 0.71, "PBE0-D3(BJ)": 0.61, "r²SCAN-D4": 0.09}, {"member": "q = +1", "note": "[Fe(OH)₂(H₂O)₄]⁺ + e⁻ ⇌ [Fe(OH)₂(H₂O)₄].", "ωB97M-V": 0.33, "PBE0-D3(BJ)": 0.27, "r²SCAN-D4": -0.28}, {"member": "q = 0", "note": "[Fe(OH)₃(H₂O)₃] + e⁻ ⇌ [Fe(OH)₃(H₂O)]⁻ + 2 H₂O.", "ωB97M-V": -0.12, "PBE0-D3(BJ)": 0.02, "r²SCAN-D4": -0.62}, {"member": "q = −1", "note": "[Fe(OH)₄]⁻ + e⁻ ⇌ [Fe(OH)₄]²⁻.", "ωB97M-V": -0.38, "PBE0-D3(BJ)": -0.46, "r²SCAN-D4": -0.95}], "agreement": {"margin": 0.05, "all methods": {"on_each_member's_sign": {"agree": 3, "disagree": 1, "too_close_to_tell": 1}, "on_each_pair's_order": {"agree": 10, "disagree": 0}}, "PBE0-D3(BJ) against ωB97M-V": {"on_each_member's_sign": {"agree": 4, "disagree": 0, "too_close_to_tell": 1}, "on_each_pair's_order": {"agree": 10, "disagree": 0}, "mean_difference": -0.044, "mean_absolute_difference_as_percent_of_the_mean_size": 19.5, "mean_absolute_difference_in_changes_between_members_as_percent_of_their_mean_size": 15.3}, "r²SCAN-D4 against ωB97M-V": {"on_each_member's_sign": {"agree": 4, "disagree": 1}, "on_each_pair's_order": {"agree": 10, "disagree": 0}, "mean_difference": -0.594, "mean_absolute_difference_as_percent_of_the_mean_size": 115.6, "mean_absolute_difference_in_changes_between_members_as_percent_of_their_mean_size": 10.7}}}, {"quantity": "standard potential against the hydrogen electrode, in V, with no outer waters", "methods_and_checks": ["Single points in def2-TZVPD and SMD water, with any CCSD(T) in a local approximation (DLPNO) and near its basis limit, on B3LYP-D4's structures and vibrations of the lowest forms that a learned potential proposed, at 25 °C. Each species' form was chosen by ωB97M-V, allowing for outer waters, and so needn't be its lowest without them, or in another method. Against 76 potentials that were measured, or follow from measured constants, ωB97M-V's values with no outer waters were 0.47 V off on average (83% of their mean size), with a mean error of +0.43. The other methods' average misses were: PBE0-D3(BJ) 0.36, r²SCAN-D4 0.27, LC-ωPBE-D3(BJ) 0.44, CCSD(T) 0.29 (on 12). Between like-charged cases that differ only in the ion or the ligand, the 104 changes were off by 29% of their measured mean size, and 99% of the 83 of 0.2 V or more had the right sign. Within one oxidation state, the 46 changes were off by 18% of their measured mean size, and 100% of the 35 of 0.2 V or more had the right sign. The check of ωB97M-V, whose marks were 0.3 V, 50% and 85%, was missed."], "members": [{"member": "q = +3", "note": "[Fe(H₂O)₆]³⁺ + e⁻ ⇌ [Fe(H₂O)₆]²⁺.", "ωB97M-V": 1.97, "PBE0-D3(BJ)": 1.67, "r²SCAN-D4": 1.2, "LC-ωPBE-D3(BJ)": 1.95}, {"member": "q = +2", "note": "[Fe(OH)(H₂O)₅]²⁺ + e⁻ ⇌ [Fe(OH)(H₂O)₅]⁺.", "ωB97M-V": 1.06, "PBE0-D3(BJ)": 0.75, "r²SCAN-D4": 0.27, "LC-ωPBE-D3(BJ)": 1.01}, {"member": "q = +1", "note": "[Fe(OH)₂(H₂O)₄]⁺ + e⁻ ⇌ [Fe(OH)₂(H₂O)₃] + H₂O.", "ωB97M-V": 0.5, "PBE0-D3(BJ)": 0.21, "r²SCAN-D4": -0.32, "LC-ωPBE-D3(BJ)": 0.49}, {"member": "q = 0", "note": "[Fe(OH)₃(H₂O)₃] + e⁻ ⇌ [Fe(OH)₃(H₂O)]⁻ + 2 H₂O.", "ωB97M-V": 0.04, "PBE0-D3(BJ)": -0.21, "r²SCAN-D4": -0.76, "LC-ωPBE-D3(BJ)": 0.11}, {"member": "q = −1", "note": "[Fe(OH)₄]⁻ + e⁻ ⇌ [Fe(OH)₄]²⁻.", "ωB97M-V": -0.85, "PBE0-D3(BJ)": -1.19, "r²SCAN-D4": -1.65, "LC-ωPBE-D3(BJ)": -0.93}], "agreement": {"margin": 0.05, "all methods": {"on_each_member's_sign": {"agree": 3, "disagree": 2}, "on_each_pair's_order": {"agree": 10, "disagree": 0}}, "PBE0-D3(BJ) against ωB97M-V": {"on_each_member's_sign": {"agree": 4, "disagree": 0, "too_close_to_tell": 1}, "on_each_pair's_order": {"agree": 10, "disagree": 0}, "mean_difference": -0.298, "mean_absolute_difference_as_percent_of_the_mean_size": 33.7, "mean_absolute_difference_in_changes_between_members_as_percent_of_their_mean_size": 3.0}, "r²SCAN-D4 against ωB97M-V": {"on_each_member's_sign": {"agree": 3, "disagree": 1, "too_close_to_tell": 1}, "on_each_pair's_order": {"agree": 10, "disagree": 0}, "mean_difference": -0.796, "mean_absolute_difference_as_percent_of_the_mean_size": 90.0, "mean_absolute_difference_in_changes_between_members_as_percent_of_their_mean_size": 1.7}, "LC-ωPBE-D3(BJ) against ωB97M-V": {"on_each_member's_sign": {"agree": 4, "disagree": 0, "too_close_to_tell": 1}, "on_each_pair's_order": {"agree": 10, "disagree": 0}, "mean_difference": -0.018, "mean_absolute_difference_as_percent_of_the_mean_size": 5.2, "mean_absolute_difference_in_changes_between_members_as_percent_of_their_mean_size": 5.1}}}]}